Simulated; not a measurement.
{"material": "amorphous SiO₂/largely crystalline HfO₂ with an oxide layer of 50% Be and 50% Nb", "family": "dipole layers between amorphous silica and largely crystalline hafnia", "design": {"dopant": "Nb", "codopant": "Be", "share": 50}, "added_cations_1e14_per_cm2": {"Be": 3.63, "Nb": 3.63}, "method": "Learned potentials made this structure. NEP89 quenched the two films, and PET-MAD relaxed them, and then, with every mass set to 25 u, melted the middle of the stack at 5000 K, held it at 3200 K for 4.5 ps, cooled it to 1400 K in 9 ps and then to 100 K, and relaxed it. r²SCAN at 500 eV (PAW, Γ point, dipole correction) then relaxed it for up to 12 steps, towards 0.12 eV/Å. Atoms tagged 0 stayed where the potentials put them, and those tagged 2 moved as one body. The undoped stacks' and crystalline oxides' values were calculated beforehand in the DFT code, with the same PAW files. A threshold shift is the vacuum step of a blank, which is the same stack with a layer of HfO₂, less this stack's.", "check_against_measurements": "This method missed its check: for six elements, differences between mean shifts were 0.32 V off, where 0.25 was allowed and predicting no change gives 0.44. That supports a large change's direction, and not its size. The other quantities are unchecked. No measured shift was compared for Be. No measured shift was compared for Nb.", "limits": "There is no silicon channel, gate metal or fixed charge, and the layer was put at the interface by hand. The potentials have no explicit long-range electrostatics. PET-MAD's energies favour large dipoles more than r²SCAN's do, so it probably exaggerates differences between layers. The slab's free faces can set its gap. The melt's height is fixed by an assumed volume for each oxide, which the added thickness mostly repeats.", "note": "This is one small glass. Its step scatters from glass to glass by 0.6 to 1.2 V, depending on the layer, so only the mean of many is a prediction. A state's shares are as the DFT code divides it among the atoms, and another division would give other shares.", "zero_of_the_shifts": "The blank only adds HfO₂ to HfO₂, which should shift nothing, yet its vacuum step lies 0.26 ± 0.05 V from that of the stack with no layer, for an unknown cause. So the zero of these shifts is unsure by about that much, and those from the blank were mostly more negative than the measured ones. This layer's mean shift is negative from the blank and positive from the stack with no layer, so the calculation doesn't show which way it moves a threshold.", "threshold_shift_of_all_cells_V": {"mean": -0.103, "standard_error": 0.074, "cells": 126, "mean_from_the_stack_with_no_layer": 0.166}, "r2SCAN": {"vacuum_step_hafnia_less_silica_eV": -1.089, "slab_gap_eV": 3.031, "highest_filled_state_shares": {"Si": 0.0, "O": 0.95, "Hf": 0.05, "Nb": 0.0, "Be": 0.0}, "lowest_empty_state_shares": {"Si": 0.02, "O": 0.31, "Hf": 0.02, "Nb": 0.65, "Be": 0.0}, "threshold_shift_V": -0.752, "largest_force_left_eV_per_angstrom": 0.117, "dopants": {"Be": {"effective_coordination_number": 3.3, "oxygen_bond_angstrom": 1.57, "share_of_its_oxygens_on_Si": 0.54, "share_of_its_oxygens_on_Hf": 0.46}, "Nb": {"effective_coordination_number": 4.15, "oxygen_bond_angstrom": 1.886, "share_of_its_oxygens_on_Si": 0.5, "share_of_its_oxygens_on_Hf": 0.39}}, "Si_O_Si_bridges": 39, "oxygens_on_one_Si": 18, "O_O_bonds": 0}, "structure_from_the_learned_potentials": {"cell_angstrom": [10.5, 10.5, 29.0], "elements": "Si O O O O Si Si O O O Si O Si O O Si Si O Si Si O O O O O O O Si O O Si O O O O O O O Si O Si Si O O Si O Si O O O O Si O O O O Si O O O Si O O Si O O Si O O Si Si Si O O O O Hf O O Hf Hf O O O O O Hf O O O O O Hf O O O Hf O O O O O O Hf O O Hf Hf Hf O O O O O Hf O O Hf Hf Hf O O Hf O O Hf O O O O Hf Hf O O Hf O Hf O Hf Hf O Hf Hf O O Nb O O Be Be O Nb O O Be O Be O Nb O O O O O Nb O", "tags": "1111101001001000110101010100110100111100100110101001001000011110010110111121112112111211121211222122111121221212211111122222212121221122221222221111111111111111111111", "positions_angstrom": [[5.11, 2.409, 13.8], [7.049, 7.977, 13.142], [2.872, 8.627, 10.735], [9.001, 9.608, 12.727], [6.638, 5.609, 11.979], [1.683, 9.349, 6.044], [9.174, 6.812, 9.787], [3.358, 4.165, 8.64], [4.925, 0.256, 5.802], [8.449, 7.866, 10.729], [9.61, 0.079, 6.229], [5.833, 0.377, 8.269], [3.458, 1.701, 11.463], [0.012, 7.313, 8.921], [5.95, 8.423, 5.473], [5.747, 9.278, 8.539], [8.594, 2.442, 10.129], [9.657, 7.424, 13.356], [7.364, 8.308, 6.317], [7.277, 4.233, 12.398], [2.105, 6.207, 7.888], [0.445, 4.114, 12.514], [8.967, 1.576, 6.051], [8.92, 1.636, 13.495], [4.511, 8.769, 7.593], [5.408, 8.709, 10.009], [7.072, 8.589, 7.9], [4.584, 9.181, 5.999], [8.529, 1.009, 10.917], [4.733, 1.644, 12.414], [1.116, 0.447, 8.35], [6.292, 3.394, 13.38], [8.209, 4.13, 6.741], [3.106, 8.949, 5.321], [0.672, 9.114, 11.978], [4.689, 7.334, 12.063], [7.62, 3.388, 11.041], [5.432, 1.449, 15.061], [8.014, 2.541, 6.973], [8.266, 6.064, 8.641], [2.666, 7.305, 16.643], [0.682, 6.831, 7.516], [0.907, 7.991, 6.438], [2.541, 0.46, 11.928], [10.434, 8.905, 13.396], [1.533, 2.036, 8.335], [8.304, 0.553, 12.458], [8.243, 2.182, 8.545], [1.535, 5.046, 10.258], [2.145, 10.183, 7.356], [6.48, 2.259, 6.565], [1.812, 9.769, 11.121], [10.131, 0.107, 7.786], [10.202, 5.732, 6.86], [2.75, 5.721, 13.122], [7.892, 6.78, 6.148], [8.597, 5.654, 7.091], [3.987, 2.076, 7.375], [8.492, 9.428, 5.909], [9.611, 5.633, 10.824], [4.206, 7.772, 10.564], [3.866, 6.421, 9.784], [10.086, 3.12, 10.209], [5.31, 1.259, 7.006], [0.48, 10.253, 5.35], [3.663, 1.77, 9.877], [3.064, 2.584, 8.573], [1.152, 10.396, 9.827], [4.831, 8.957, 14.057], [2.675, 5.5, 9.208], [6.38, 9.37, 13.799], [0.174, 4.456, 10.934], [1.064, 0.115, 17.299], [7.776, 2.624, 15.852], [1.996, 9.316, 21.865], [5.545, 5.484, 18.007], [1.511, 1.921, 16.461], [0.368, 5.717, 19.694], [8.994, 9.316, 21.863], [2.975, 10.0, 18.221], [2.311, 6.93, 19.675], [3.746, 8.99, 23.678], [1.64, 8.772, 19.155], [3.548, 8.618, 16.974], [8.716, 0.259, 17.377], [1.991, 1.344, 21.663], [9.537, 3.149, 14.653], [10.169, 2.771, 16.678], [1.148, 2.743, 14.602], [5.495, 4.065, 21.863], [7.319, 5.402, 15.66], [8.996, 4.068, 21.867], [5.61, 6.767, 19.598], [7.262, 0.296, 20.067], [3.744, 1.297, 23.618], [0.244, 6.549, 23.628], [3.746, 10.429, 22.147], [10.4, 0.013, 19.996], [7.245, 6.548, 23.623], [1.996, 4.068, 21.862], [2.623, 6.13, 17.789], [1.98, 3.515, 17.633], [4.015, 0.172, 19.78], [3.859, 4.256, 18.224], [0.248, 3.738, 23.677], [8.766, 5.188, 17.995], [5.495, 7.844, 23.253], [0.244, 10.431, 22.148], [6.964, 4.165, 17.291], [7.244, 3.738, 23.679], [10.498, 9.724, 14.778], [0.244, 8.992, 23.677], [8.993, 1.344, 21.667], [3.706, 5.408, 20.015], [10.195, 9.051, 16.665], [10.129, 5.109, 15.386], [7.325, 2.545, 18.608], [0.048, 4.218, 18.215], [8.74, 6.66, 19.475], [8.994, 7.844, 23.254], [8.996, 6.596, 21.669], [3.746, 6.548, 23.625], [5.494, 2.593, 23.253], [5.492, 1.343, 21.667], [0.244, 1.298, 23.62], [5.603, 1.405, 19.538], [7.243, 8.989, 23.678], [7.215, 5.421, 20.117], [5.493, 6.591, 21.67], [3.764, 3.254, 14.24], [8.995, 2.593, 23.253], [1.994, 7.845, 23.257], [7.126, 9.825, 15.199], [5.771, 0.713, 17.478], [0.245, 5.183, 22.154], [5.496, 9.315, 21.861], [3.746, 5.182, 22.152], [7.246, 1.297, 23.624], [8.927, 1.286, 19.472], [7.246, 5.18, 22.152], [1.994, 6.596, 21.672], [1.995, 2.593, 23.249], [7.246, 10.431, 22.15], [3.745, 3.739, 23.677], [6.753, 0.099, 12.779], [7.251, 0.833, 16.347], [3.338, 1.181, 16.929], [5.098, 3.282, 16.89], [8.475, 8.12, 12.242], [4.744, 1.75, 16.498], [10.098, 2.896, 19.463], [2.225, 3.98, 13.338], [7.174, 7.829, 19.195], [8.856, 7.7, 15.975], [6.202, 6.95, 12.317], [2.737, 3.129, 11.778], [0.188, 9.198, 19.351], [4.403, 2.936, 19.487], [8.786, 6.236, 14.874], [3.499, 6.624, 15.413], [1.945, 8.313, 13.813], [4.003, 7.967, 19.547], [8.535, 4.524, 13.435], [9.753, 8.268, 18.584], [3.491, 7.522, 13.758], [1.136, 7.721, 16.412]]}, "structure_after_r2SCAN": {"cell_angstrom": [10.5, 10.5, 29.0], "elements": "Si O O O O Si Si O O O Si O Si O O Si Si O Si Si O O O O O O O Si O O Si O O O O O O O Si O Si Si O O Si O Si O O O O Si O O O O Si O O O Si O O Si O O Si O O Si Si Si O O O O Hf O O Hf Hf O O O O O Hf O O O O O Hf O O O Hf O O O O O O Hf O O Hf Hf Hf O O O O O Hf O O Hf Hf Hf O O Hf O O Hf O O O O Hf Hf O O Hf O Hf O Hf Hf O Hf Hf O O Nb O O Be Be O Nb O O Be O Be O Nb O O O O O Nb O", "tags": "1111101001001000110101010100110100111100100110101001001000011110010110111121112112111211121211222122111121221212211111122222212121221122221222221111111111111111111111", "positions_angstrom": [[5.174, 2.452, 13.771], [7.136, 8.105, 13.066], [2.969, 8.78, 10.647], [9.078, 9.728, 12.548], [6.689, 5.699, 12.033], [1.683, 9.349, 6.044], [9.179, 6.816, 9.775], [3.358, 4.165, 8.64], [4.925, 0.256, 5.802], [8.436, 7.898, 10.666], [9.61, 0.079, 6.229], [5.833, 0.377, 8.269], [3.453, 1.759, 11.479], [0.012, 7.313, 8.921], [5.95, 8.423, 5.473], [5.747, 9.278, 8.539], [8.608, 2.541, 10.099], [9.649, 7.526, 13.298], [7.364, 8.308, 6.317], [7.347, 4.311, 12.38], [2.105, 6.207, 7.888], [0.513, 4.13, 12.525], [8.967, 1.576, 6.051], [9.015, 1.704, 13.51], [4.511, 8.769, 7.593], [5.472, 8.686, 10.002], [7.072, 8.589, 7.9], [4.584, 9.181, 5.999], [8.528, 1.138, 10.911], [4.71, 1.602, 12.455], [1.116, 0.447, 8.35], [6.366, 3.382, 13.272], [8.209, 4.13, 6.741], [3.106, 8.949, 5.321], [0.841, 9.002, 12.03], [4.755, 7.419, 12.049], [7.658, 3.538, 10.969], [5.566, 1.577, 15.074], [8.014, 2.541, 6.973], [8.266, 6.064, 8.641], [2.742, 7.426, 16.578], [0.682, 6.831, 7.516], [0.907, 7.991, 6.438], [2.445, 0.576, 11.915], [10.378, 9.014, 13.305], [1.533, 2.036, 8.335], [8.354, 0.688, 12.444], [8.243, 2.182, 8.545], [1.546, 5.069, 10.265], [2.145, 10.183, 7.356], [6.48, 2.259, 6.565], [1.84, 9.814, 11.114], [10.131, 0.107, 7.786], [10.202, 5.732, 6.86], [2.814, 5.809, 13.135], [7.892, 6.78, 6.148], [8.597, 5.654, 7.091], [3.987, 2.076, 7.375], [8.492, 9.428, 5.909], [9.636, 5.682, 10.856], [4.224, 7.812, 10.56], [3.832, 6.448, 9.821], [10.11, 3.183, 10.195], [5.31, 1.259, 7.006], [0.48, 10.253, 5.35], [3.66, 1.782, 9.886], [3.064, 2.584, 8.573], [1.094, 10.383, 9.832], [5.03, 9.008, 14.153], [2.675, 5.5, 9.208], [6.527, 9.471, 13.813], [0.198, 4.498, 10.961], [1.232, 0.221, 17.236], [7.938, 2.803, 15.836], [2.206, 9.726, 21.824], [5.722, 5.732, 17.979], [1.68, 2.072, 16.507], [0.556, 6.059, 19.651], [9.204, 9.726, 21.822], [3.27, 10.102, 18.233], [2.439, 7.215, 19.623], [3.956, 9.4, 23.637], [1.83, 9.087, 19.212], [3.58, 8.78, 16.798], [8.882, 0.459, 17.263], [2.202, 1.753, 21.622], [9.666, 3.255, 14.644], [10.34, 2.94, 16.738], [1.272, 2.828, 14.628], [5.705, 4.474, 21.823], [7.372, 5.583, 15.572], [9.206, 4.478, 21.826], [5.795, 7.096, 19.521], [7.47, 0.666, 20.038], [3.955, 1.707, 23.577], [0.454, 6.959, 23.587], [3.957, 10.838, 22.106], [10.601, 0.401, 19.925], [7.456, 6.958, 23.582], [2.206, 4.477, 21.821], [2.693, 6.315, 17.794], [2.169, 3.718, 17.612], [4.236, 0.48, 19.769], [4.027, 4.519, 18.207], [0.458, 4.148, 23.636], [8.945, 5.465, 17.928], [5.705, 8.253, 23.213], [0.454, 10.84, 22.107], [7.116, 4.415, 17.262], [7.454, 4.148, 23.638], [10.575, 9.8, 14.668], [0.454, 9.401, 23.636], [9.203, 1.754, 21.626], [3.92, 5.798, 19.976], [10.337, 9.223, 16.605], [10.229, 5.206, 15.344], [7.502, 2.882, 18.617], [0.252, 4.506, 18.13], [8.933, 6.97, 19.398], [9.204, 8.254, 23.213], [9.206, 7.005, 21.628], [3.957, 6.957, 23.585], [5.705, 3.002, 23.212], [5.703, 1.753, 21.626], [0.455, 1.707, 23.579], [5.784, 1.747, 19.515], [7.453, 9.399, 23.637], [7.412, 5.79, 20.076], [5.703, 7.001, 21.629], [3.867, 3.34, 14.224], [9.205, 3.002, 23.212], [2.204, 8.255, 23.216], [7.336, 9.938, 15.16], [5.984, 0.937, 17.485], [0.456, 5.592, 22.113], [5.706, 9.724, 21.82], [3.956, 5.591, 22.111], [7.456, 1.706, 23.583], [9.132, 1.675, 19.468], [7.456, 5.59, 22.111], [2.204, 7.005, 21.632], [2.205, 3.002, 23.208], [7.456, 10.84, 22.109], [3.955, 4.148, 23.636], [6.825, 0.215, 12.789], [7.406, 0.99, 16.282], [3.525, 1.353, 16.982], [5.261, 3.48, 16.906], [8.495, 8.201, 12.148], [4.909, 1.939, 16.525], [10.29, 3.295, 19.473], [2.318, 4.077, 13.349], [7.361, 8.11, 19.01], [9.003, 7.805, 15.951], [6.275, 7.065, 12.267], [2.845, 3.236, 11.779], [0.394, 9.597, 19.252], [4.564, 3.274, 19.528], [8.886, 6.362, 14.85], [3.606, 6.59, 15.47], [2.329, 8.516, 13.893], [4.184, 8.319, 19.281], [8.608, 4.567, 13.413], [9.959, 8.604, 18.555], [3.729, 7.565, 13.842], [1.197, 7.796, 16.362]]}, "run_times": ["melt and quench of 2 cells with the learned potential PET-MAD, 64 runs (166 atoms): 3,505 to 8,430 s each on 4 vCPUs (AMD EPYC).", "r²SCAN relaxation, 128 runs (166 atoms): 115 to 928 s each on 16 vCPUs (AMD EPYC, Intel Xeon).", "HSE06 single point, 4 runs (166 atoms): 408 to 660 s each on 16 vCPUs (AMD EPYC, Intel Xeon)."]}